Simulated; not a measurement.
{"formula": "BaHfN2", "space_group": "P4/nmm", "property": "point defect", "of": {"defect": "V on Hf's site"}, "method": {"name": "r²SCAN supercell at one k-point, searched from several starting structures in PBEsol, relaxed in VASP, given its energies by single points in our DFT code, corrected for its size, and set against HSE06's band edges", "program": "VASP 6.6.1 for the supercells' structures, with our DFT code for their energies, our DFT code for the band edges and the permittivity, and pydefect 0.10.1 for the correction", "known_error": "Twenty-nine levels of Ti to Cu, nearly all in tetrahedral semiconductors, were 0.2 eV from measured ones on average, but both in gaps of over 3.5 eV were 0.8 too high; formation energies were 0.5 eV off for Schottky and Frenkel pairs, nearly all in halides, and a like calculation of neutral oxygen vacancies was 0.8 eV off. All those tests but the oxygen vacancies' had VASP's energies for the supercells, and not our DFT code's. The cells weren't relaxed again in our DFT code, which would usually change the energies only slightly. A capture's relaxation and emission peak are more sensitive to that."}, "notes": ["Charges from +1 to −1 were calculated, in a supercell of 64 atoms whose images lie 11.7 Å apart. There, at one mean-value k-point, away from Γ, VASP relaxed twelve defect structures with PBEsol, and then, with r²SCAN, the best at each charge that the defect held. A relaxation stops, often at its first step in the second functional, once it is predicted to gain under 4 meV more in the first or 8 meV in the second, and that gain is counted. One that runs out of steps may have up to 50 meV left. The size correction (after Kumagai and Oba) uses a static permittivity of 20 to 31 by axis.", "Where V has a partly filled d or f shell, its levels are less sure, since r²SCAN misplaces such a shell.", "Only the nearest neighbours are listed, so longer bonds may be left out.", "The remaining notes are on the crystal's structure and ground state.", "The gap in r²SCAN is typically 20 to 30% too narrow, by our tests."], "values": {"host_band_gap_eV": 2.29, "stable_charges": [1, 0], "transition_levels": [{"charges": "+1/0", "above_valence_band_eV": 1.41, "below_conduction_band_eV": 0.88}], "formation_energy_with_fermi_level_at_valence_band_top_eV": {"+1": -0.58, "0": 0.82, "-1": 3.55}, "formation_energy_with_fermi_level_in_mid_gap_eV": 0.56, "growth_for_these_energies": {"favours_the_defect": "most", "chemical_potentials_from_elements_at_0_K_eV": {"V": -0.42, "Hf": -1.39}, "in_equilibrium_with": ["solid HfN from OQMD", "solid Ba₂VN₃ from the Materials Project"]}, "unpaired_electrons": {"+1": 0, "0": 1}, "capture_of_a_carrier": {"charge_before": 0, "captures": "hole", "zero_phonon_line_eV": 1.41, "relaxation_energy_eV": 0.47, "mean_phonon_energy_meV": 71, "huang_rhys_factor": 6.6, "classical_barrier_to_nonradiative_capture_eV": 0.47, "emission_peak_if_radiative_eV": 0.94, "emission_width_at_300_K_eV": 0.46}}, "structure": {"origin_choice": 2, "cell": {"a": 4.132, "c": 8.394}, "sites": [["Ba", "2c", 0.25, 0.25, 0.3486], ["Hf", "2c", 0.25, 0.25, 0.9145], ["N", "2a", 0.75, 0.25, 0], ["N", "2c", 0.25, 0.25, 0.679]], "relaxed_in": "r²SCAN", "starting_structure": "a calculated one from the Materials Project"}, "ground_state": {"method": "r²SCAN", "program": "our DFT code", "energy_above_hull_meV_per_atom": 0, "magnetic_order": "none"}, "notes_on_the_results": {"notes": ["Aligned by the mean electrostatic potential, HSE06's valence-band top lies 0.46 eV below r²SCAN's, and its conduction-band bottom 0.12 eV above r²SCAN's, whose gap is 1.70 eV with the supercell's settings. These values leave out spin–orbit coupling, which narrows the ground state's gap by 0.07 eV. Unless it is said below, a deep level stays put while those edges move, so its depth changes by that edge's shift.", "The formation energies and levels are from single points in our DFT code with r²SCAN, at the same k-point, on the structures that VASP relaxed: the perfect cell's and the defect's at charges of +1, 0 and −1. The elements' energies are our DFT code's too, as the chemical potentials are. The structures, the spins, the orbitals that decide which states count and the relaxation that follows a capture are VASP's. So are r²SCAN's own gap and band edges above.", "No negative state was found to be stable in the gap (though the crossing (0/−1) lies only 0.44 eV inside the conduction band).", "At a charge of +1, it has 5 N at 1.69 to 2.07 Å, where Hf had 5 N at 1.98 to 2.19 Å. At a charge of 0, with one unpaired electron and 83% of the atoms' spin on one V, it has 5 N at 1.72 to 2.14 Å, where Hf had 5 N at 1.98 to 2.19 Å.", "At a charge of 0 the defect can capture a hole from the valence-band top, which frees 1.41 eV. The atoms then move, by 1.1 amu^½ Å in mass-weighted distance, and give 0.47 eV to phonons, so the emission peaks at 0.94 eV. Of that relaxation, 0.19 eV is the correction for the cell's size, mostly for the ions' polarisation beyond it. The motion and its forces are only those within the cell. By the forces that set off that motion, the phonons' mean energy is 71 meV, and so the Huang–Rhys factor is 6.6. That makes the band 0.43 eV wide at half its height in the cold, and 0.46 eV at 300 K. The two states' parabolas cross 0.47 eV up, which is the classical barrier to capture without light. Any error in HSE06's gap passes into these energies. Stiff modes rule the phonons' mean energy, so the Huang–Rhys factor is a lower bound. This isn't the light of a transition within V's own d or f shells, which wasn't calculated. In our tests in GaN, this method's emission peaks were 0.15 to 0.9 eV too low.", "N₂ is taken as no richer than at 1000 K and 1 bar, and all else is at 0 K. With the Fermi level less than 0.58 eV above the valence-band top its energy is below zero, so it would form until it had pushed the Fermi level back."]}, "run_times": {"this_property": ["Our DFT code, r²SCAN single point, 5 runs: from 10 s (8 atoms, 64 k-points) to 93 s (64 atoms, 1 k-point, spin-polarised) on 4 vCPUs (Intel Xeon), summing to 3.8 min.", "Our DFT code, HSE06 single point with band energies (8 atoms, 64 k-points, bands at 1 k-point): 25 s on 16 vCPUs (AMD EPYC).", "Our DFT code, r²SCAN single point with band energies (8 atoms, 128 k-points, bands at 4 k-points): 8 s on 4 vCPUs (AMD EPYC).", "Our DFT code, r²SCAN DFPT Γ-point phonons, permittivity and Born charges with their ground state (8 atoms, 100 k-points, further k-points of its own for the field's response): 25 s on 16 vCPUs (AMD EPYC).", "pydefect, finite-size charge corrections, 13 runs: 2 to 3 s each on 4 vCPUs (Intel Xeon), summing to 27 s.", "Its runs, timed or not, include those on the perfect crystal, and any on an element, but not those behind its hull of competing phases."]}}